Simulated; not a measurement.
{"material": "amorphous SiO₂/largely crystalline HfO₂ with an oxide layer of 50% Ag and 50% Dy", "family": "dipole layers between amorphous silica and largely crystalline hafnia", "design": {"dopant": "Ag", "codopant": "Dy", "share": 50}, "added_cations_1e14_per_cm2": {"Ag": 3.63, "Dy": 3.63}, "method": "Learned potentials made this structure. NEP89 quenched the two films, and PET-MAD relaxed them, and then, with every mass set to 25 u, melted the middle of the stack at 5000 K, held it at 3200 K for 4.5 ps, cooled it to 1400 K in 9 ps and then to 100 K, and relaxed it. r²SCAN in our DFT code at 500 eV (PAW, Γ point, dipole correction) then relaxed it for up to 12 steps, towards 0.12 eV/Å. Atoms tagged 0 stayed where the potentials put them, and those tagged 2 moved as one body. The undoped stacks' and crystalline oxides' values were calculated beforehand in our DFT code, with the same PAW files. A threshold shift is the vacuum step of a blank, which is the same stack with a layer of HfO₂, less this stack's. The learned potential is poor for open 4f shells, so it melted Y in place of Dy, and only the DFT relaxation tells the two apart. There Dy is trivalent, with its 4f electrons held in the core, so their levels are left out of the gap.", "check_against_measurements": "This method missed its check: for six elements, differences between mean shifts were 0.32 V off, where 0.25 was allowed and predicting no change gives 0.44. That supports a large change's direction, and not its size. The other quantities are unchecked. No measured shift was compared for Ag. Measured with Dy alone, in other stacks: about −0.25 V from a 1 nm cap, of which an unknown share reached the interface (Van Elshocht et al., Journal of Vacuum Science and Technology B 27, 209, 2009).", "limits": "There is no silicon channel, gate metal or fixed charge, and the layer was put at the interface by hand. The potentials have no explicit long-range electrostatics. PET-MAD's energies favour large dipoles more than r²SCAN's do, so it probably exaggerates differences between layers. The slab's free faces can set its gap. The melt's height is fixed by an assumed volume for each oxide, which the added thickness mostly repeats.", "note": "This is one small glass. Its step scatters from glass to glass by 0.6 to 1.2 V, depending on the layer, so only the mean of many is a prediction. A state's shares are as our DFT code divides it among the atoms, and another division would give other shares.", "caution": "Some of these results are doubtful; see the notes after them.", "zero_of_the_shifts": "The blank only adds HfO₂ to HfO₂, which should shift nothing, yet its vacuum step lies 0.26 ± 0.05 V from that of the stack with no layer, for an unknown cause. So the zero of these shifts is unsure by about that much, and those from the blank were mostly more negative than the measured ones.", "threshold_shift_of_all_cells_V": {"mean": -0.834, "standard_error": 0.084, "cells": 120, "mean_from_the_stack_with_no_layer": -0.566}, "r2SCAN": {"vacuum_step_hafnia_less_silica_eV": 0.401, "slab_gap_eV": 2.471, "highest_filled_state_shares": {"O": 0.45, "Si": 0.0, "Hf": 0.03, "Dy": 0.0, "Ag": 0.52}, "lowest_empty_state_shares": {"O": 0.54, "Si": 0.13, "Hf": 0.0, "Dy": 0.0, "Ag": 0.33}, "threshold_shift_V": -2.404, "largest_force_left_eV_per_angstrom": 0.169, "dopants": {"Ag": {"effective_coordination_number": 4.21, "oxygen_bond_angstrom": 2.409, "share_of_its_oxygens_on_Si": 0.74, "share_of_its_oxygens_on_Hf": 0.42}, "Dy": {"effective_coordination_number": 4.9, "oxygen_bond_angstrom": 2.227, "share_of_its_oxygens_on_Si": 0.62, "share_of_its_oxygens_on_Hf": 0.62}}, "Si_O_Si_bridges": 39, "oxygens_on_one_Si": 18, "O_O_bonds": 0}, "structure_from_the_learned_potentials": {"cell_angstrom": [10.5, 10.5, 30.0], "elements": "O O Si O Si Si Si O O O O Si O O O O O O O Si O Si O Si O Si Si O O Si O Si O O O O O Si O O Si O Si Si O O Si O O O O Si Si O O O Si O Si O O O O O O O O Si O Si Si O Hf O O Hf O Hf O O Hf O Hf O O O O O Hf Hf O O Hf O O O O Hf O O Hf O O O O O O O Hf Hf O O O O Hf O Hf O Hf Hf O O Hf Hf Hf O O Hf O O Hf O Hf O O O O Hf O Hf O O O O O O O O O Dy Ag Dy Ag Ag O O Ag Dy O Dy", "tags": "0111000110110110100101010110110110111100010001011111101100011000100111012211111112222121122112112121121111221221212222211222112122222111221121211111111111111111", "positions_angstrom": [[1.367, 3.552, 9.432], [1.566, 4.736, 11.668], [6.942, 4.817, 10.012], [4.39, 3.632, 12.017], [2.68, 0.043, 7.637], [1.785, 3.06, 7.936], [7.221, 2.867, 6.321], [6.239, 3.954, 13.723], [8.858, 8.75, 11.213], [1.906, 1.447, 7.869], [6.55, 9.767, 11.889], [3.369, 6.612, 16.686], [5.672, 4.278, 9.024], [7.48, 2.394, 15.668], [4.618, 6.093, 13.258], [3.459, 10.0, 8.983], [3.111, 2.25, 13.952], [0.466, 3.497, 7.011], [2.461, 7.602, 8.963], [3.251, 2.07, 15.578], [6.526, 1.433, 5.92], [7.119, 2.632, 14.133], [8.234, 2.994, 7.673], [7.822, 9.967, 10.919], [9.153, 5.465, 6.943], [5.343, 4.83, 12.633], [5.23, 8.03, 18.291], [6.089, 9.77, 7.154], [8.402, 0.936, 10.964], [5.578, 0.012, 12.941], [8.081, 5.749, 9.262], [10.459, 8.611, 11.17], [10.314, 2.779, 11.333], [5.876, 3.805, 6.534], [10.431, 8.465, 14.873], [0.334, 7.038, 11.183], [6.208, 5.402, 11.325], [1.309, 3.303, 11.012], [10.291, 7.312, 8.256], [7.688, 7.738, 7.732], [4.943, 3.433, 7.845], [2.21, 9.784, 14.335], [8.811, 6.591, 8.064], [9.366, 3.856, 6.791], [3.839, 0.305, 6.49], [3.69, 8.372, 11.11], [5.399, 0.698, 6.886], [2.346, 2.165, 11.444], [9.529, 5.025, 12.337], [1.077, 6.316, 13.623], [3.014, 7.74, 15.586], [0.482, 5.804, 12.236], [8.988, 3.531, 11.892], [5.242, 8.067, 8.944], [7.877, 3.63, 10.674], [1.78, 1.595, 16.177], [3.756, 8.474, 9.515], [8.5, 3.417, 5.402], [6.584, 8.789, 8.321], [4.549, 0.968, 12.073], [8.431, 2.77, 13.182], [1.533, 9.385, 7.341], [3.312, 3.668, 7.634], [7.314, 9.8, 9.37], [9.356, 6.764, 17.071], [0.505, 9.265, 9.734], [5.182, 1.82, 8.076], [0.631, 9.683, 14.02], [6.412, 1.131, 13.829], [3.62, 2.265, 12.443], [1.046, 8.33, 8.52], [0.639, 9.352, 12.412], [8.466, 9.726, 23.064], [4.968, 0.661, 24.591], [7.082, 4.195, 18.702], [1.41, 10.484, 19.047], [1.203, 9.577, 20.778], [1.464, 5.312, 19.024], [10.09, 4.497, 18.835], [5.079, 4.295, 20.988], [9.965, 3.123, 20.426], [10.213, 5.594, 22.783], [1.461, 4.475, 23.068], [3.216, 0.338, 22.78], [3.214, 5.585, 22.773], [1.158, 9.583, 17.073], [10.216, 0.343, 22.772], [1.42, 3.978, 20.758], [10.295, 1.783, 15.871], [6.715, 7.061, 24.164], [1.463, 0.66, 24.592], [10.272, 3.705, 15.593], [3.055, 9.673, 16.273], [1.461, 3.102, 24.542], [3.835, 3.355, 16.233], [3.262, 10.208, 18.245], [4.96, 3.103, 24.546], [8.278, 5.816, 18.604], [3.213, 3.059, 22.586], [4.26, 0.801, 15.866], [4.826, 0.448, 19.341], [8.462, 5.914, 24.598], [3.764, 7.234, 18.172], [2.68, 1.353, 19.903], [3.263, 4.455, 18.976], [6.721, 0.446, 18.457], [10.214, 8.316, 22.585], [6.714, 8.315, 22.581], [6.589, 3.031, 20.429], [10.215, 7.064, 24.17], [4.965, 5.912, 24.587], [5.034, 2.505, 18.93], [10.216, 3.067, 22.584], [8.394, 4.265, 20.976], [3.215, 7.058, 24.161], [3.215, 8.311, 22.577], [10.216, 1.81, 24.166], [6.716, 0.342, 22.774], [6.716, 1.808, 24.17], [3.458, 3.054, 20.448], [5.253, 8.922, 19.66], [8.466, 0.66, 24.592], [1.464, 9.725, 23.063], [3.215, 1.808, 24.17], [9.588, 8.869, 16.66], [8.604, 9.656, 20.899], [8.464, 8.355, 24.538], [10.118, 8.172, 20.536], [4.964, 8.353, 24.535], [8.467, 3.102, 24.54], [4.964, 4.47, 23.067], [6.716, 5.59, 22.776], [8.465, 4.477, 23.07], [10.452, 1.444, 19.233], [1.922, 5.84, 17.0], [5.147, 1.419, 21.04], [1.467, 8.354, 24.536], [4.966, 9.724, 23.064], [9.861, 9.18, 18.754], [8.595, 0.293, 19.224], [1.467, 5.913, 24.594], [4.944, 9.39, 13.875], [6.71, 3.063, 22.589], [1.074, 6.914, 19.94], [5.16, 9.021, 16.975], [7.776, 8.964, 15.902], [4.68, 5.867, 16.19], [8.277, 1.862, 20.405], [9.12, 0.504, 17.024], [0.238, 5.761, 15.557], [6.21, 7.39, 15.253], [6.626, 0.248, 16.191], [6.27, 6.909, 20.79], [6.274, 1.755, 10.337], [6.453, 6.908, 18.287], [10.331, 0.568, 14.327], [10.022, 1.087, 9.44], [5.092, 4.282, 17.624], [8.663, 6.857, 20.152], [3.424, 7.907, 13.199]]}, "structure_after_r2SCAN": {"cell_angstrom": [10.5, 10.5, 30.0], "elements": "O O Si O Si Si Si O O O O Si O O O O O O O Si O Si O Si O Si Si O O Si O Si O O O O O Si O O Si O Si Si O O Si O O O O Si Si O O O Si O Si O O O O O O O O Si O Si Si O Hf O O Hf O Hf O O Hf O Hf O O O O O Hf Hf O O Hf O O O O Hf O O Hf O O O O O O O Hf Hf O O O O Hf O Hf O Hf Hf O O Hf Hf Hf O O Hf O O Hf O Hf O O O O Hf O Hf O O O O O O O O O Dy Ag Dy Ag Ag O O Ag Dy O Dy", "tags": "0111000110110110100101010110110110111100010001011111101100011000100111012211111112222121122112112121121111221221212222211222112122222111221121211111111111111111", "positions_angstrom": [[1.367, 3.552, 9.432], [1.534, 4.845, 11.674], [6.906, 4.887, 10.006], [4.38, 3.802, 11.678], [2.68, 0.043, 7.637], [1.785, 3.06, 7.936], [7.221, 2.867, 6.321], [6.138, 4.126, 13.479], [8.864, 8.78, 11.214], [1.906, 1.447, 7.869], [6.577, 9.883, 11.893], [3.484, 7.087, 16.633], [5.672, 4.278, 9.024], [7.145, 2.86, 15.662], [4.426, 6.2, 13.089], [3.459, 10.0, 8.983], [3.407, 2.671, 13.849], [0.466, 3.497, 7.011], [2.461, 7.602, 8.963], [3.616, 2.521, 15.454], [6.526, 1.433, 5.92], [7.044, 2.916, 14.087], [8.234, 2.994, 7.673], [7.842, 10.008, 10.904], [9.153, 5.465, 6.943], [5.229, 5.011, 12.436], [5.364, 8.475, 18.24], [6.089, 9.77, 7.154], [8.454, 0.969, 10.918], [5.66, 0.222, 12.926], [8.081, 5.749, 9.262], [10.474, 8.74, 11.216], [10.272, 2.917, 11.343], [5.876, 3.805, 6.534], [10.592, 8.834, 14.807], [0.475, 7.218, 11.342], [6.16, 5.64, 11.209], [1.282, 3.403, 11.034], [10.291, 7.312, 8.256], [7.688, 7.738, 7.732], [4.943, 3.433, 7.845], [2.329, 10.147, 14.142], [8.811, 6.591, 8.064], [9.366, 3.856, 6.791], [3.839, 0.305, 6.49], [3.696, 8.453, 11.104], [5.399, 0.698, 6.886], [2.308, 2.256, 11.492], [9.488, 5.218, 12.223], [0.961, 6.307, 13.769], [3.057, 8.248, 15.607], [0.477, 5.911, 12.312], [8.962, 3.7, 11.909], [5.242, 8.067, 8.944], [7.793, 3.714, 10.741], [2.238, 1.901, 16.064], [3.756, 8.474, 9.515], [8.5, 3.417, 5.402], [6.584, 8.789, 8.321], [4.641, 1.161, 12.01], [8.448, 3.044, 13.267], [1.533, 9.385, 7.341], [3.312, 3.668, 7.634], [7.314, 9.8, 9.37], [9.476, 7.141, 17.07], [0.505, 9.265, 9.734], [5.182, 1.82, 8.076], [0.732, 10.056, 13.933], [6.551, 1.335, 13.739], [3.698, 2.466, 12.305], [1.046, 8.33, 8.52], [0.579, 9.705, 12.334], [8.694, 10.263, 22.938], [5.196, 1.199, 24.465], [7.304, 4.606, 18.596], [1.58, 10.986, 18.936], [1.394, 10.14, 20.685], [1.737, 5.831, 19.005], [10.351, 5.04, 18.738], [5.317, 4.762, 20.857], [10.183, 3.625, 20.281], [10.441, 6.131, 22.656], [1.689, 5.012, 22.942], [3.444, 0.875, 22.653], [3.442, 6.123, 22.647], [1.142, 10.361, 16.835], [10.444, 0.88, 22.645], [1.654, 4.464, 20.643], [10.689, 1.865, 16.07], [6.943, 7.599, 24.038], [1.691, 1.197, 24.466], [10.453, 3.771, 15.863], [3.189, 10.245, 16.102], [1.689, 3.639, 24.416], [4.079, 3.841, 16.115], [3.359, 10.551, 18.112], [5.188, 3.641, 24.42], [8.481, 6.235, 18.678], [3.441, 3.597, 22.46], [4.586, 1.223, 15.735], [4.942, 0.909, 19.222], [8.69, 6.451, 24.472], [3.908, 7.659, 18.122], [2.889, 1.848, 19.706], [3.519, 4.942, 18.872], [6.878, 0.884, 18.434], [10.442, 8.854, 22.459], [6.942, 8.852, 22.455], [6.79, 3.458, 20.306], [10.443, 7.601, 24.044], [5.193, 6.45, 24.461], [5.232, 2.971, 18.812], [10.444, 3.604, 22.458], [8.635, 4.799, 20.787], [3.444, 7.596, 24.034], [3.443, 8.848, 22.451], [10.444, 2.347, 24.04], [6.944, 0.88, 22.648], [6.944, 2.345, 24.043], [3.683, 3.542, 20.332], [5.359, 9.4, 19.59], [8.694, 1.198, 24.466], [1.693, 10.262, 22.937], [3.443, 2.346, 24.044], [9.702, 9.193, 16.56], [8.832, 10.174, 20.779], [8.692, 8.893, 24.411], [10.336, 8.676, 20.437], [5.192, 8.891, 24.409], [8.695, 3.639, 24.413], [5.192, 5.008, 22.941], [6.944, 6.127, 22.65], [8.693, 5.014, 22.943], [10.64, 1.984, 18.912], [2.075, 6.255, 16.952], [5.332, 1.87, 20.91], [1.695, 8.891, 24.41], [5.194, 10.262, 22.937], [10.112, 9.651, 18.643], [8.776, 0.761, 19.106], [1.695, 6.45, 24.467], [4.984, 9.634, 13.874], [6.938, 3.601, 22.462], [1.332, 7.446, 19.888], [5.335, 9.468, 16.927], [7.93, 9.293, 15.766], [4.783, 6.363, 16.062], [8.534, 2.36, 20.273], [9.105, 0.811, 16.916], [0.286, 5.828, 15.747], [6.42, 7.732, 15.366], [6.815, 0.634, 16.178], [6.377, 7.43, 20.721], [6.342, 1.822, 10.326], [6.576, 7.334, 18.278], [10.504, 0.95, 14.338], [10.184, 1.101, 9.586], [5.344, 4.756, 17.502], [8.846, 7.399, 20.138], [3.508, 8.143, 13.224]]}, "notes_on_the_results": {"known_limit": "Where our DFT code holds a lanthanide's 4f shell in the core, it uses pslibrary's PAW files with an added f projector. That projector was set by agreement with VASP, so a repeat in VASP isn't wholly independent. "}, "run_times": ["melt and quench of 2 cells with the learned potential PET-MAD, 64 runs (160 atoms): 2,062 to 4,887 s each on 4 vCPUs (AMD EPYC, Intel Xeon).", "r²SCAN relaxation in our DFT code, 120 runs (160 atoms): 135 to 909 s each on 16 vCPUs (AMD EPYC, Intel Xeon).", "HSE06 single point in our DFT code, 3 runs (160 atoms): 547 to 818 s each on 16 vCPUs (AMD EPYC)."]}